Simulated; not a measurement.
{"formula": "La2SiO5", "space_group": "C2/c", "property": "lattice thermal conductivity", "of": {"temperature_K": 600}, "method": {"name": "the phonons' Boltzmann equation with three-phonon, four-phonon and isotope scattering, and wave-like tunnelling between branches, on forces from r²SCAN", "program": "The DFT code, phono3py 4.13 and FourPhonon 1.3, with our own scripts for the force constants", "known_error": "In our test of r²SCAN near 300 K on 7 crystals with such strongly damped phonons, it was typically a factor of 1.4 from the measured value, and mostly too low."}, "notes": ["The crystal is taken as perfectly ordered, and any mixing of its elements on one kind of site, as in a solid solution, would usually lower the conductivity, and greatly if their masses differ widely.", "The conductivity is a mean over directions, for the perfect lattice as it is at 0 K, whether or not that survives to this temperature.", "The force constants were fitted to the forces in 70 randomly displaced supercells, with Born charges found by perturbation theory with r²SCAN.", "The strongest bonds set the cubic forces' share, which says little of a loosely held atom.", "The carriers' medians are weighted by the heat that each mode carries, and that of the free path needn't be the product of the other two. These medians follow whichever modes still carry the heat, so more scattering can raise them.", "Branches are counted from the lowest at each wavevector.", "The phonons' mesh has 210 wavevectors, and a listed mode's share of the heat is that of all its equivalent wavevectors together. The modes nearest Γ also stand for the longer waves that the mesh misses, so their shares, and those of the lowest frequencies, depend on the mesh. The four-phonon rates are sampled at random, so the lifetime and share of a mode that is scattered mostly that way can be far off.", "Tunnelling between branches is in the conductivity, and is left out of the shares of the heat and of the medians. Tunnelling isn't calculated again for any figure in grains, with one isotope or without four-phonon scattering.", "The grains' walls are taken to scatter every phonon.", "Wavevectors q are in the reciprocal axes of the conventional cell.", "The remaining notes are on the crystal's structure and ground state.", "The gap in r²SCAN is typically 20 to 30% too narrow, by our tests."], "caution": "Some of these results are doubtful; see the notes after them.", "values": {"conductivity_W_per_m_K": 1.2, "conductivity_by_axis_W_per_m_K": {"a": 1.1, "b": 1.2, "c": 1.3}, "principal_conductivities_W_per_m_K": [1.1, 1.2, 1.3], "isotopically_pure_conductivity_W_per_m_K": 1.2, "conductivity_in_100_nm_grains_W_per_m_K": 1.1, "lattice_thermal_diffusivity_mm2_per_s": 0.49, "isochoric_heat_capacity_MJ_per_m3_K": 2.45, "heat_carriers": {"median_free_path_nm": 3.6, "median_speed_km_per_s": 2.1, "median_lifetime_ps": 1.5, "percent_of_heat_capacity_that_carries_half_the_heat": 1.2}, "frequency_below_which_heat_is_carried_cm-1": {"50%": 52, "90%": 383}, "percent_of_heat_by_frequency_cm-1": {"0 to 100": 73, "100 to 200": 10, "200 to 300": 3, "300 to 400": 4, "400 to 500": 3, "500 to 600": 1, "over 600": 4}, "percent_of_heat_by_branch": {"1": 21, "2": 20, "3": 9, "4": 10, "5": 4, "6": 3, "7 to 96": 34}, "modes_that_carry_the_most_heat": [{"branch": 1, "at": "q = (0, 1/7, 1/5)", "equivalent_wavevectors": 4, "frequency_cm-1": 27, "speed_km_per_s": 2.8, "lifetime_ps": 12, "percent_of_heat": 3.9}, {"branch": 2, "at": "q = (0, 1/7, 0)", "equivalent_wavevectors": 2, "frequency_cm-1": 20, "speed_km_per_s": 2.9, "lifetime_ps": 18, "percent_of_heat": 3.4}, {"branch": 2, "at": "q = (0, 0, 1/5)", "equivalent_wavevectors": 2, "frequency_cm-1": 22, "speed_km_per_s": 3.2, "lifetime_ps": 12, "percent_of_heat": 2.8}, {"branch": 1, "at": "q = (1/3, 1/7, −1/5)", "equivalent_wavevectors": 4, "frequency_cm-1": 29, "speed_km_per_s": 2.7, "lifetime_ps": 8.3, "percent_of_heat": 2.5}, {"branch": 1, "at": "q = (0, 1/7, 0)", "equivalent_wavevectors": 2, "frequency_cm-1": 16, "speed_km_per_s": 2.2, "lifetime_ps": 22, "percent_of_heat": 2.4}, {"branch": 1, "at": "q = (0, 0, 1/5)", "equivalent_wavevectors": 2, "frequency_cm-1": 20, "speed_km_per_s": 2.8, "lifetime_ps": 12, "percent_of_heat": 2.2}, {"branch": 4, "at": "q = (1/3, 0, −1/5)", "equivalent_wavevectors": 2, "frequency_cm-1": 38, "speed_km_per_s": 4.6, "lifetime_ps": 3.4, "percent_of_heat": 1.9}, {"branch": 2, "at": "q = (0, 1/7, 1/5)", "equivalent_wavevectors": 4, "frequency_cm-1": 32, "speed_km_per_s": 3.1, "lifetime_ps": 4.8, "percent_of_heat": 1.9}], "heat_capacity_weighted_anharmonic_linewidth_percent_of_frequency": 5.8, "cubic_forces_at_classical_thermal_displacements_percent_of_harmonic": 20, "four_phonon_percent_of_heat_carrying_phonons_scattering": 28, "tunnelling_percent_of_conductivity": 49}, "structure": {"cell": {"a": 14.846, "b": 7.052, "c": 11.072, "beta": 121.6}, "sites": [["La", "8f", 0.0369, 0.2495, 0.4628], ["La", "8f", 0.1461, 0.1235, 0.8313], ["Si", "8f", 0.1787, 0.4153, 0.3126], ["O", "8f", 0.0167, 0.0891, 0.8947], ["O", "8f", 0.0964, 0.5143, 0.1589], ["O", "8f", 0.118, 0.2203, 0.3124], ["O", "8f", 0.1913, 0.4448, 0.9386], ["O", "8f", 0.2067, 0.13, 0.6649]], "relaxed_in": "r²SCAN", "starting_structure": "a calculated one from the Alexandria database"}, "ground_state": {"method": "r²SCAN", "program": "dft", "energy_above_hull_meV_per_atom": 23, "magnetic_order": "none"}, "notes_on_the_results": {"notes": ["The direction of the lowest principal value lies 11° from the normal to b and c.", "The conductivity would be 28% higher without four-phonon scattering, and 1% lower in the relaxation-time approximation.", "Our own correction for the longest sound waves, which phono3py's mesh samples poorly, gives 7% of the conductivity.", "At 600 K its phonons are strongly damped. Heat then also shifts their frequencies, which is left out, and can change the value by a third or more.", "A separate calculation of its harmonic spectrum, by frozen waves, found no imaginary mode at its own wavevectors.", "The remaining notes are on the crystal's structure and ground state.", "The crystal lies 23 meV per atom above another structure of this formula, one from the Materials Project in space group P2_1/c."]}, "run_times": {"this_property": ["Drawing of randomly displaced supercells: 4 s on 4 vCPUs (Intel Xeon).", "r²SCAN single point, 74 runs: from 9 s (96 atoms, 2 k-points) to 77 s (160 atoms, 6 k-points) on 16 vCPUs, summing to 30 min.", "r²SCAN DFPT permittivity and Born charges with their ground state (32 atoms, 24 k-points, further k-points of its own for the field's response): 19 s on 16 vCPUs (AMD EPYC).", "phono3py and FourPhonon, phonon Boltzmann transport with three-phonon scattering and randomly sampled four-phonon processes, after a fit of force constants to given forces (32 atoms, 210 three-phonon q-points): 11 min on 16 vCPUs (AMD EPYC).", "Together these used 11 vCPU-hours."]}}